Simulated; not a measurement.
{"formula": "CaNi4As3", "space_group": "P4/mmm", "property": "plasma frequency and Fermi velocity", "method": {"name": "r²SCAN", "program": "The DFT code and BoltzTraP2 26.3.1", "known_error": "In our tests on 28 metals, its plasma frequencies missed the measured ones by 13% in the median and were mostly too high, most of all in the magnets Fe and FeSn, at 1.7 and 2.6 times the measured."}, "notes": ["BoltzTraP2 interpolated the bands from 405 irreducible k-points. The sums over the Fermi surface are at 300 K, without spin–orbit coupling. The plasma frequency is Drude's, unscreened. All electrons are taken to have one mean free path λ, which isn't calculated. Correlations that make electrons heavier are left out."], "structure": {"cell": {"a": 3.988, "c": 7.609}, "sites": [["Ca", "1a", 0, 0, 0], ["Ni", "4i", 0, 0.5, 0.3291], ["As", "1b", 0, 0, 0.5], ["As", "2h", 0.5, 0.5, 0.172]], "relaxed_in": "r²SCAN", "starting_structure": "a calculated one from the Alexandria database"}, "values": {"plasma_frequency_eV": 4.47, "rms_fermi_velocity_1e5_m_per_s": 4.1, "resistivity_times_mean_free_path_1e-16_ohm_m2": 10.7, "lowest_plasma_frequency_eV": 3.76, "highest_plasma_frequency_eV": 4.79, "resistivity_times_mean_free_path_along_best_axis_1e-16_ohm_m2": 9.62, "resistivity_times_mean_free_path_along_worst_axis_1e-16_ohm_m2": 13.9}, "ground_state": {"method": "r²SCAN", "program": "dft", "energy_above_hull_meV_per_atom": 48, "magnetic_order": "none"}, "notes_on_the_results": {"notes": ["The plasma frequency is 4.79 eV in the ab plane and 3.76 along c, with a root mean square of 4.47. On their own k-mesh, these sums have 0.69 states per eV and atom at the Fermi level.", "The resistivity times λ is 9.62 × 10⁻¹⁶ Ω m² in the ab plane and 13.9 along c, with a harmonic mean of 10.7."]}, "run_times": {"this_property": ["r²SCAN single point with band energies, 2 runs (8 atoms, 384 k-points): 14 s (bands at 72 k-points) and 17 s (bands at 168 k-points) on 4 vCPUs (AMD EPYC).", "r²SCAN single point with band energies, 3 runs (8 atoms, 384 k-points): from 10 s (bands at 405 k-points) to 15 s (bands at 320 k-points) on 16 vCPUs (AMD EPYC), summing to 37 s.", "BoltzTraP2, band interpolation and Boltzmann transport, 3 runs (8 atoms, 6 bands): from 4 s (72 irreducible k-points) to 6 s (405 irreducible k-points) on 4 vCPUs (Intel Xeon), summing to 14 s.", "Together these used 13 vCPU-minutes."]}}